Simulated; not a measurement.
{"formula": "Sc4FeCu", "space_group": "P4/mmm", "property": "magnetic ground state among collinear orders", "method": {"name": "r²SCAN", "program": "dft", "known_error": "On metals of V to Ni other than oxides and halides in our tests, it told rightly whether a magnet has a net moment or is an antiferromagnet in 82 of 96, made strong magnets' net moments 14% too large on average, and gave moments to 13 of 22 that have no magnetic order. Its competing phases and elements may have used any of our builds. Put on one zero, their energies agreed within 0.13 meV per atom in nine of ten, but about one magnetic run in fifty ended in another state."}, "notes": ["The moments are spins alone, and a site's is that within a sphere whose radius is about 0.4 of its atom's shortest bond.", "A label such as Sc1 counts that element's sites, in the structure's order.", "r²SCAN puts the magnetic metals Cr, Fe and Co too low in energy beside many of their compounds, so one that has been made can seem unstable, most of all where that element is among its competing phases.", "Plain r²SCAN's moments in the antiferromagnetic metals that we tested were about right where the measured ones are large, but 1 to 2 μB too high where those are about 2 μB or less. Plain r²SCAN also gives moments, small or large, to many metals that have no magnetic order."], "caution": "Some of these results are doubtful; see the notes after them.", "structure": {"cell": {"a": 3.212, "c": 11.539}, "sites": [["Sc", "2g", 0, 0, 0.3615], ["Sc", "2h", 0.5, 0.5, 0.1343], ["Fe", "1a", 0, 0, 0], ["Cu", "1d", 0.5, 0.5, 0.5]], "relaxed_in": "r²SCAN", "starting_structure": "a calculated one from the Alexandria database"}, "values": {"magnetic_order": "antiferromagnetic", "kind_of_order_is_decided_in_this_method": true, "net_moment_μB_per_formula_unit": 0.0, "site_moments_μB": {"Sc1": [0.04, -0.04], "Sc2": [0.3, -0.3], "Fe": [2.33, -2.33]}, "list_of_orders": [{"order": "the ground state's order (spins opposed in none of the Fe–Fe pairs at 3.21 Å and all at 11.54 Å)", "energy_meV_per_magnetic_atom": -13.8}, {"order": "parallel spins", "energy_meV_per_magnetic_atom": 0}, {"order": "spins opposed in all of the Fe–Fe pairs at 3.21 Å and none at 11.54 Å (1.1 μB on Fe)", "energy_meV_per_magnetic_atom": 82}, {"order": "spins opposed in half of the Fe–Fe pairs at 3.21 Å and all at 11.54 Å", "energy_meV_per_magnetic_atom": 105}]}, "ground_state": {"method": "r²SCAN", "program": "dft", "energy_above_hull_meV_per_atom": 96}, "notes_on_the_results": {"notes": ["By their coarse meshes of k-points, the list's energies can be several meV off.", "Spins are parallel out to 10.16 Å, and opposed in all of the Fe–Fe pairs at 11.54 Å and in none at 11.58 Å. The spins form alternating (001) layers, 11.5 Å apart.", "This is the lowest state found from 17 collinear starts. The list's distances and energies, per Fe, are from rougher runs with fewer k-points, on one structure close to the final one. With the two compared states relaxed and with the full k-points, this state lies 13.2 meV per Fe below parallel spins."]}}